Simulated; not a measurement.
{"formula": "NaHgInCl6", "space_group": "P-31c", "property": "relaxed structure and formation energy", "method": {"name": "r²SCAN+rVV10", "program": "dft"}, "notes": ["A learned potential took the relaxation's first steps, and DFT finished it. No distortion of lower symmetry was looked for, except any that an order of spins or orbitals brings, so the crystal may be unstable against one.", "The values with spin–orbit coupling rest on a further run, with no atom moved. All the others leave it out.", "The hull is built from a list of measured and predicted phases of these elements, in the same method. Most of those were relaxed by a learned potential and then loosely by DFT, which in a few left the potential's cell as it was.", "The formation energy is relative to bcc Na, solid Hg, fcc In and Cl₂ molecules.", "Our list of phases has no other structure of this formula, so none was compared.", "The gap of a halide in r²SCAN+rVV10 is typically 25 to 35% too narrow, by our tests."], "values": {"formation_energy_eV_per_atom": -1.4, "energy_above_hull_meV_per_atom": 10, "cohesive_energy_eV_per_atom": 2.78, "band_gap_eV": 3.21, "gap_is_direct": false, "least_direct_gap_eV": 3.23, "density_g_per_cm3": 4.01, "volume_Å3_per_atom": 25.38, "magnetic_order": "none", "formation_energy_with_spin_orbit_eV_per_atom": -1.395, "band_gap_with_spin_orbit_eV": 3.18, "least_direct_gap_with_spin_orbit_eV": 3.18, "dimensions_of_bonding": 3, "is_polar": false, "nearest_neighbours_Å": {"In–Cl": 2.53, "Hg–Cl": 2.67, "Na–Cl": 2.8}, "neighbours": {"Na": "6 Cl at 2.80 Å [NaCl₆ octahedron]", "Hg": "6 Cl at 2.67 Å [HgCl₆ octahedron, angles 82 to 93°]", "In": "6 Cl at 2.53 Å [InCl₆ octahedron]", "Cl": "1 In at 2.53 Å, 1 Hg at 2.67 Å and 1 Na at 2.80 Å"}, "shortest_distances_of_other_pairs_Å": {"Hg–In": 3.83}, "lowest_mixture_of_other_formulas": [{"formula": "Na3InCl6", "space_group": "P-31c", "share_of_atoms": 0.37, "formation_energy_eV_per_atom": -1.877, "structure_is_from": "the Materials Project"}, {"formula": "HgCl2", "space_group": "Pnma", "share_of_atoms": 0.333, "formation_energy_eV_per_atom": -0.845, "structure_is_from": "the Materials Project"}, {"formula": "InCl3", "space_group": "C2/m", "share_of_atoms": 0.296, "formation_energy_eV_per_atom": -1.461, "structure_is_by_analogy": true}], "energy_above_that_mixture_meV_per_atom": 10}, "structure": {"cell": {"a": 6.626, "c": 12.016}, "sites": [["Na", "2b", 0, 0, 0], ["Hg", "2c", "1/3", "2/3", 0.25], ["In", "2d", "2/3", "1/3", 0.25], ["Cl", "12i", 0.0167, 0.3603, 0.6285]], "relaxed_in": "r²SCAN+rVV10", "before_relaxation": {"source": "a calculated one from the Alexandria database", "space_group": "P-31c", "cell": {"a": 6.759, "c": 12.518}, "sites": [["Na", "2b", 0, 0, 0], ["Hg", "2c", "1/3", "2/3", 0.25], ["In", "2d", "2/3", "1/3", 0.25], ["Cl", "12i", 0.0176, 0.3649, 0.6319]]}}, "notes_on_the_results": {"notes": ["Through its 6 Cl, Na shares corners with 6 Hg and 6 In. Through its 6 Cl, Hg shares edges with 3 In, and corners with 6 Na. Through its 6 Cl, In shares edges with 3 Hg, and corners with 6 Na.", "No moments survive from a start with parallel spins.", "The band gap is indirect, from a point near k = (0.33, 0.33, 0.17) to Γ. The least direct gap lies at Γ. Here k is in the reciprocal axes of the conventional cell."], "on_the_method": {"known_error": "On compounds with a large volume per atom in our tests, it missed measured formation enthalpies by 0.06 eV per atom and volumes by 1.7% on average. Its competing phases and elements may have used any of our builds. Put on one zero, their energies agreed within 0.13 meV per atom in nine of ten, but about one magnetic run in fifty ended in another state."}}, "run_times": {"relaxation_and_ground_state": ["The learned potential PET-MAD, first guess at the structure, which DFT may not use (18 atoms): 15 s on 4 vCPUs (AMD EPYC).", "r²SCAN+rVV10 single point, 2 runs (18 atoms): 20 s (32 k-points, spin-polarised) and 20 s (18 k-points) on 4 vCPUs (Intel Xeon).", "r²SCAN+rVV10 single point (18 atoms, 108 k-points): 7 s on 16 vCPUs (Intel Xeon).", "r²SCAN+rVV10 relaxation (18 atoms, 32 k-points, 6 steps): 9 s on 16 vCPUs (Intel Xeon).", "r²SCAN+rVV10 single point with band energies, 2 runs (18 atoms, 32 k-points): 6 s (bands at 21 k-points) and 17 s (bands at 31 k-points) on 16 vCPUs (Intel Xeon).", "r²SCAN+rVV10+SOC single point with band energies (18 atoms, 18 k-points, bands at 10 k-points): 18 s on 16 vCPUs (Intel Xeon).", "Together these used 19 vCPU-minutes."]}}